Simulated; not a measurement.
{"formula": "FeMoO4", "space_group": "P2_1/c", "property": "refractive index and optical absorption", "method": {"name": "r²SCAN+U by independent particles, moved to HSE06's gap, without excitons, local fields, phonons or spin–orbit coupling", "program": "dft", "known_error": "We have no test on magnets, and in our tests on 54 other crystals with direct gaps over 1.2 eV, it missed the refractive index measured below the gap by 3% on average."}, "notes": ["In a magnet one shift for all transitions is crude, and those within an ion's own shell, which colour many such crystals, are missing.", "The onsets share the error of HSE06's gap. In our tests on 44 magnetic insulators of 3d metals, HSE06 missed the measured gap, mostly an edge of absorption, by 0.7 eV on average, and was usually too wide.", "The remaining notes are on the crystal's structure and ground state.", "In our tests on oxides, the gap in r²SCAN with a U missed measured ones by 0.5 eV on average, and was about as often too wide as too narrow.", "r²SCAN+U can choose the wrong magnetic order, or give one to a crystal that really has none."], "caution": "The crystal's structure or ground state is in some doubt; see the notes after the results.", "structure": {"cell": {"a": 5.48, "b": 8.61, "c": 8.156, "beta": 122.52}, "sites": [["Fe", "4e", 0.1536, 0.0487, 0.3839], ["Mo", "4e", 0.3567, 0.6895, 0.6044], ["O", "4e", 0.1338, 0.6396, 0.0409], ["O", "4e", 0.1945, 0.5638, 0.4049], ["O", "4e", 0.3006, 0.25, 0.8393], ["O", "4e", 0.3991, 0.5938, 0.8129]], "relaxed_in": "r²SCAN+U (U = 2.5 eV on Fe and 2.7 eV on Mo)", "starting_structure": "a calculated one from the Alexandria database"}, "values": {"refractive_index_at_long_wavelengths": 2.15, "electronic_permittivity": 4.61, "refractive_index_at_589_nm": 2.26, "refractive_index_at_589_nm_by_polarisation": {"at 6° from a": 2.23, "at 4° from b": 2.26, "nearly perpendicular to the ab plane": 2.29}, "birefringence_at_long_wavelengths": 0.048, "birefringence_at_589_nm": 0.06, "abbe_number": null, "onset_of_direct_absorption_at_1_per_μm_eV": 2.73, "onset_above_band_gap_eV": 0.05, "onset_of_direct_absorption_at_10_per_μm_eV": 3.16, "direct_absorption_at_589_nm_per_μm": 0, "efficiency_of_an_ideal_solar_cell_0.5_μm_thick_by_direct_absorption_percent": 7.5}, "ground_state": {"method": "r²SCAN+U", "program": "dft", "energy_above_hull_meV_per_atom": 34, "magnetic_order": "antiferromagnetic"}, "notes_on_the_results": {"notes": ["Every transition is moved up by 0.51 eV, which makes the least direct gap 2.71 eV, as in HSE06. The band gap in HSE06 is 2.68 eV, and without phonons nothing is absorbed between the two.", "The transition across r²SCAN+U's least direct gap is forbidden or nearly so: its Kane energy 2|p|²/m is under 0.01 eV. The first transition at that point whose mean Kane energy is 1 eV or more lies 2.43 eV higher.", "The polarisations' onsets lie close together: their spread, from where one reaches 1 per μm to where all do, is 0.04 eV.", "Up to 10 eV, the mean ε₂, smoothed by 0.1 eV, has peaks of 1.3 at 3.1 eV, 5.4 at 5.5 eV and 5.2 at 6.6 eV.", "The mean index rises by 0.1294 from 656 to 486 nm, for an Abbe number of 9.7, which doesn't count, since the crystal absorbs at or near those wavelengths.", "Sunlight (AM1.5G) offers 4.2 mA/cm² above the band gap of 2.68 eV, of which a film 500 nm thick on a mirror, with no reflection at its front, absorbs 3.4. With only the radiative loss of a perfect absorber with that gap, a film's efficiency would be 7.5%.", "The remaining notes are on the crystal's structure and ground state.", "Another structure of this formula, one built by analogy with a form of MnMoO₄, in space group P2/c, lies 26 meV per atom below the crystal.", "Another structure of this formula, one from the Materials Project in space group P-1, lies 14 meV per atom below the crystal."]}, "run_times": {"this_property": ["HSE06 single point with band energies (48 atoms, 12 k-points, bands at 6 k-points, spin-polarised): 3.8 min on 32 vCPUs (Intel Xeon).", "r²SCAN+U single point with independent-particle optics (48 atoms, 60 k-points, 436 bands, k·p interpolation between the k-points, spin-polarised): 9.0 min on 16 vCPUs (Intel Xeon).", "r²SCAN+U single point with independent-particle optics (48 atoms, 60 k-points, 1 k-point for the optics, 147 empty bands, spin-polarised): 10 min on 16 vCPUs (Intel Xeon).", "Together these used 7.2 vCPU-hours."]}}